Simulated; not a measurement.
{"material": "amorphous SiO₂/largely crystalline HfO₂ with an oxide layer of 75% Rb and 25% U", "family": "dipole layers between amorphous silica and largely crystalline hafnia", "design": {"dopant": "Rb", "codopant": "U", "share": 25}, "added_cations_1e14_per_cm2": {"Rb": 5.44, "U": 1.81}, "method": "Learned potentials made this structure. NEP89 quenched the two films, and PET-MAD relaxed them, and then, with every mass set to 25 u, melted the middle of the stack at 5000 K, held it at 3200 K for 4.5 ps, cooled it to 1400 K in 9 ps and then to 100 K, and relaxed it. r²SCAN at 500 eV (PAW, Γ point, dipole correction) then relaxed it for up to 12 steps, towards 0.12 eV/Å. Atoms tagged 0 stayed where the potentials put them, and those tagged 2 moved as one body. The undoped stacks' and crystalline oxides' values were calculated beforehand in the DFT code, with the same PAW files. A threshold shift is the vacuum step of a blank, which is the same stack with a layer of HfO₂, less this stack's.", "check_against_measurements": "This method missed its check: for six elements, differences between mean shifts were 0.32 V off, where 0.25 was allowed and predicting no change gives 0.44. That supports a large change's direction, and not its size. The other quantities are unchecked. No measured shift was compared for Rb. No measured shift was compared for U.", "limits": "There is no silicon channel, gate metal or fixed charge, and the layer was put at the interface by hand. The potentials have no explicit long-range electrostatics. PET-MAD's energies favour large dipoles more than r²SCAN's do, so it probably exaggerates differences between layers. The slab's free faces can set its gap. The melt's height is fixed by an assumed volume for each oxide, which the added thickness mostly repeats.", "note": "This is one small glass. Its step scatters from glass to glass by 0.6 to 1.2 V, depending on the layer, so only the mean of many is a prediction. A state's shares are as the DFT code divides it among the atoms, and another division would give other shares.", "zero_of_the_shifts": "The blank only adds HfO₂ to HfO₂, which should shift nothing, yet its vacuum step lies 0.26 ± 0.05 V from that of the stack with no layer, for an unknown cause. So the zero of these shifts is unsure by about that much, and those from the blank were mostly more negative than the measured ones.", "threshold_shift_of_all_cells_V": {"mean": -1.321, "standard_error": 0.109, "cells": 113, "mean_from_the_stack_with_no_layer": -1.048}, "left_out_of_the_mean_because": "the gap was under 0.2 eV", "r2SCAN": {"vacuum_step_hafnia_less_silica_eV": -3.184, "slab_gap_eV": 0.036, "highest_filled_state_shares": {"Si": 0.06, "O": 0.94, "Hf": 0.0, "U": 0.0, "Rb": 0.0}, "lowest_empty_state_shares": {"Si": 0.0, "O": 0.1, "Hf": 0.0, "U": 0.89, "Rb": 0.0}, "threshold_shift_V": 1.4, "largest_force_left_eV_per_angstrom": 0.102, "dopants": {"Rb": {"effective_coordination_number": 5.81, "oxygen_bond_angstrom": 2.951, "share_of_its_oxygens_on_Si": 0.72, "share_of_its_oxygens_on_Hf": 0.22}, "U": {"effective_coordination_number": 4.55, "oxygen_bond_angstrom": 2.033, "share_of_its_oxygens_on_Si": 0.2, "share_of_its_oxygens_on_Hf": 0.5}}, "Si_O_Si_bridges": 46, "oxygens_on_one_Si": 5, "O_O_bonds": 0}, "structure_from_the_learned_potentials": {"cell_angstrom": [10.5, 10.5, 30.0], "elements": "Si Si Si O O Si O Si O O O O O Si O Si O Si O O O Si O O Si O O O O O Si Si Si O Si Si O Si O O O O Si O Si O O O O O Si Si O O O Si Si O O O Si O O Si O O O O O O O O O O Hf O Hf Hf Hf O O Hf O O O O O O Hf Hf O Hf Hf O O Hf Hf O O Hf Hf Hf O O O Hf O Hf O Hf Hf O O O O O Hf O O Hf O O O O O O O O O O Hf O O O O O Hf O O Hf O O O Hf O O O U O Rb Rb Rb O Rb O O O Rb U O Rb", "tags": "01111111100001010101110111110010001100111110011111000000000100001001011121112222112112211221212212122121211122121112112211112121121122212122222111111111111111111", "positions_angstrom": [[6.223, 4.49, 6.725], [6.306, 4.476, 9.812], [8.416, 2.459, 10.995], [3.846, 2.784, 12.454], [9.135, 7.819, 13.622], [1.275, 5.692, 11.064], [0.784, 4.962, 9.719], [0.248, 7.334, 13.351], [0.16, 6.151, 12.166], [4.187, 0.811, 6.074], [7.568, 8.087, 6.176], [6.368, 3.982, 8.252], [7.666, 4.291, 5.977], [4.904, 7.012, 12.592], [9.73, 7.758, 7.657], [4.251, 1.206, 12.217], [4.166, 2.169, 8.268], [6.192, 0.222, 14.347], [9.373, 4.705, 7.911], [8.99, 2.391, 12.455], [3.081, 0.154, 12.773], [2.68, 9.081, 12.345], [4.89, 8.663, 6.529], [1.145, 8.693, 12.852], [7.634, 8.176, 12.983], [6.904, 5.933, 10.028], [7.804, 7.697, 11.46], [6.394, 9.332, 10.552], [3.679, 10.112, 8.368], [10.27, 10.38, 7.384], [7.253, 10.31, 9.625], [9.988, 9.17, 8.398], [6.169, 7.696, 6.985], [6.127, 0.39, 8.55], [6.539, 7.607, 10.245], [3.924, 4.287, 11.792], [9.416, 6.224, 5.627], [9.2, 7.764, 6.122], [9.599, 3.036, 10.0], [2.333, 4.643, 11.717], [3.699, 8.014, 13.09], [1.952, 7.041, 10.63], [2.319, 8.201, 9.528], [8.571, 9.499, 9.075], [10.389, 3.931, 8.924], [5.116, 7.285, 11.051], [7.943, 1.027, 10.417], [7.139, 3.467, 10.786], [3.132, 7.589, 8.36], [7.292, 9.611, 13.723], [9.216, 4.729, 6.281], [3.746, 9.859, 6.748], [6.428, 7.874, 8.608], [5.076, 3.48, 6.119], [2.205, 9.547, 6.207], [0.645, 10.102, 6.051], [0.906, 2.618, 6.382], [0.977, 9.071, 9.018], [0.717, 1.18, 5.579], [4.757, 4.332, 10.42], [3.995, 2.358, 6.648], [5.842, 6.102, 6.686], [2.51, 2.918, 6.256], [4.596, 0.791, 9.03], [4.361, 1.05, 10.605], [0.59, 2.769, 8.002], [10.373, 3.712, 5.705], [2.828, 9.244, 10.747], [10.183, 8.895, 5.356], [6.292, 7.262, 13.491], [5.626, 0.966, 12.998], [4.5, 5.431, 12.848], [9.768, 4.612, 22.822], [4.554, 0.72, 20.944], [8.041, 4.654, 19.073], [4.486, 3.225, 20.649], [1.019, 0.477, 23.115], [6.268, 8.385, 24.212], [2.764, 3.139, 24.214], [6.268, 9.859, 22.822], [2.724, 5.989, 18.986], [9.764, 2.149, 20.509], [6.268, 1.887, 22.629], [0.977, 0.738, 20.872], [7.741, 4.32, 17.04], [4.516, 1.842, 24.587], [1.018, 1.847, 24.587], [4.534, 5.979, 20.947], [6.259, 2.15, 20.53], [9.768, 3.141, 24.214], [2.769, 9.862, 22.828], [9.752, 7.348, 20.441], [6.265, 3.138, 24.214], [7.997, 3.273, 20.626], [1.018, 7.095, 24.588], [9.771, 8.39, 24.216], [4.73, 10.058, 19.215], [2.768, 1.889, 22.628], [4.372, 8.479, 20.396], [4.518, 0.475, 23.114], [4.516, 5.724, 23.107], [8.02, 9.948, 19.462], [6.271, 7.136, 22.625], [1.023, 3.267, 20.885], [8.014, 1.842, 24.585], [0.819, 10.09, 19.02], [6.265, 5.925, 18.997], [2.746, 2.055, 20.47], [8.019, 7.092, 24.581], [1.017, 5.728, 23.111], [6.299, 7.293, 20.455], [1.014, 4.289, 24.64], [6.409, 8.748, 18.925], [4.64, 4.526, 17.147], [5.86, 3.741, 14.866], [4.516, 4.283, 24.635], [1.01, 4.645, 19.426], [0.984, 6.005, 20.989], [9.774, 1.891, 22.63], [2.769, 8.388, 24.214], [9.805, 5.994, 18.942], [6.968, 1.207, 15.383], [8.036, 8.503, 20.862], [2.245, 1.461, 15.372], [8.016, 4.285, 24.636], [8.054, 6.0, 20.87], [9.77, 9.862, 22.827], [8.031, 0.757, 21.022], [9.612, 8.769, 18.886], [6.267, 4.609, 22.822], [2.791, 7.227, 20.556], [4.581, 1.649, 16.946], [4.519, 7.09, 24.58], [2.767, 7.139, 22.627], [9.779, 7.141, 22.628], [6.223, 3.362, 18.838], [8.017, 5.724, 23.109], [1.232, 8.464, 20.19], [2.765, 4.611, 22.825], [8.018, 0.474, 23.114], [4.52, 9.532, 24.639], [8.017, 9.534, 24.64], [1.02, 9.537, 24.644], [4.451, 4.661, 19.14], [0.821, 6.716, 14.674], [2.621, 3.451, 18.934], [9.88, 3.513, 18.944], [3.137, 0.175, 16.324], [9.64, 0.78, 18.978], [9.705, 0.732, 14.378], [9.511, 7.321, 16.499], [1.224, 1.124, 10.287], [6.392, 0.754, 19.033], [5.162, 7.124, 16.188], [3.96, 9.294, 17.457], [2.8, 0.544, 19.007], [4.896, 10.065, 15.086], [2.497, 4.441, 14.912], [6.099, 3.058, 16.568], [1.266, 9.944, 17.08], [8.047, 4.787, 13.25]]}, "structure_after_r2SCAN": {"cell_angstrom": [10.5, 10.5, 30.0], "elements": "Si Si Si O O Si O Si O O O O O Si O Si O Si O O O Si O O Si O O O O O Si Si Si O Si Si O Si O O O O Si O Si O O O O O Si Si O O O Si Si O O O Si O O Si O O O O O O O O O O Hf O Hf Hf Hf O O Hf O O O O O O Hf Hf O Hf Hf O O Hf Hf O O Hf Hf Hf O O O Hf O Hf O Hf Hf O O O O O Hf O O Hf O O O O O O O O O O Hf O O O O O Hf O O Hf O O O Hf O O O U O Rb Rb Rb O Rb O O O Rb U O Rb", "tags": "01111111100001010101110111110010001100111110011111000000000100001001011121112222112112211221212212122121211122121112112211112121121122212122222111111111111111111", "positions_angstrom": [[6.223, 4.49, 6.725], [6.321, 4.463, 9.804], [8.424, 2.444, 10.984], [3.883, 2.777, 12.474], [9.203, 7.759, 13.58], [1.331, 5.678, 11.029], [0.828, 4.932, 9.707], [0.32, 7.288, 13.31], [0.202, 6.133, 12.12], [4.187, 0.811, 6.074], [7.568, 8.087, 6.176], [6.368, 3.982, 8.252], [7.666, 4.291, 5.977], [4.958, 6.998, 12.57], [9.73, 7.758, 7.657], [4.279, 1.202, 12.203], [4.166, 2.169, 8.268], [6.313, 0.148, 14.197], [9.373, 4.705, 7.911], [8.995, 2.375, 12.449], [3.137, 0.126, 12.783], [2.73, 9.056, 12.318], [4.89, 8.663, 6.529], [1.201, 8.664, 12.847], [7.727, 8.136, 12.897], [6.934, 5.912, 10.019], [7.886, 7.659, 11.386], [6.423, 9.316, 10.57], [3.679, 10.112, 8.368], [10.27, 10.38, 7.384], [7.252, 10.303, 9.62], [9.988, 9.17, 8.398], [6.169, 7.696, 6.985], [6.127, 0.39, 8.55], [6.575, 7.589, 10.219], [3.968, 4.28, 11.795], [9.416, 6.224, 5.627], [9.2, 7.764, 6.122], [9.608, 3.04, 10.009], [2.385, 4.65, 11.725], [3.745, 7.988, 13.066], [2.002, 7.031, 10.613], [2.328, 8.203, 9.502], [8.571, 9.499, 9.075], [10.389, 3.931, 8.924], [5.154, 7.264, 11.033], [7.942, 1.018, 10.419], [7.147, 3.452, 10.783], [3.134, 7.582, 8.338], [7.433, 9.604, 13.568], [9.216, 4.729, 6.281], [3.746, 9.859, 6.748], [6.428, 7.874, 8.608], [5.076, 3.48, 6.119], [2.205, 9.547, 6.207], [0.645, 10.102, 6.051], [0.906, 2.618, 6.382], [0.977, 9.071, 9.018], [0.717, 1.18, 5.579], [4.777, 4.32, 10.419], [3.995, 2.358, 6.648], [5.842, 6.102, 6.686], [2.51, 2.918, 6.256], [4.596, 0.791, 9.03], [4.353, 1.051, 10.601], [0.59, 2.769, 8.002], [10.373, 3.712, 5.705], [2.847, 9.24, 10.729], [10.183, 8.895, 5.356], [6.368, 7.264, 13.439], [5.683, 0.96, 12.935], [4.571, 5.415, 12.856], [9.924, 4.312, 22.635], [4.71, 0.416, 20.76], [8.207, 4.368, 18.89], [4.65, 2.92, 20.472], [1.175, 0.177, 22.928], [6.424, 8.085, 24.025], [2.92, 2.838, 24.027], [6.424, 9.559, 22.636], [2.877, 5.689, 18.811], [9.917, 1.849, 20.322], [6.424, 1.586, 22.442], [1.127, 0.438, 20.692], [7.917, 4.145, 16.889], [4.672, 1.542, 24.4], [1.174, 1.547, 24.4], [4.683, 5.678, 20.771], [6.419, 1.844, 20.338], [9.924, 2.84, 24.027], [2.925, 9.562, 22.642], [9.919, 7.052, 20.256], [6.421, 2.837, 24.027], [8.15, 2.968, 20.44], [1.174, 6.795, 24.401], [9.927, 8.089, 24.029], [4.89, 9.755, 19.014], [2.924, 1.589, 22.442], [4.527, 8.172, 20.189], [4.674, 0.175, 22.927], [4.672, 5.423, 22.92], [8.181, 9.642, 19.293], [6.427, 6.835, 22.438], [1.177, 2.968, 20.71], [8.17, 1.542, 24.398], [0.967, 9.794, 18.826], [6.413, 5.637, 18.838], [2.906, 1.748, 20.288], [8.175, 6.792, 24.394], [1.173, 5.428, 22.924], [6.452, 7.0, 20.275], [1.17, 3.989, 24.454], [6.577, 8.436, 18.74], [4.779, 4.288, 16.985], [6.003, 3.603, 14.731], [4.672, 3.983, 24.448], [1.165, 4.337, 19.254], [1.145, 5.705, 20.811], [9.93, 1.591, 22.444], [2.925, 8.087, 24.027], [9.967, 5.695, 18.776], [7.076, 1.114, 15.268], [8.194, 8.207, 20.692], [2.42, 1.36, 15.345], [8.172, 3.984, 24.45], [8.21, 5.708, 20.693], [9.926, 9.562, 22.64], [8.192, 0.456, 20.845], [9.772, 8.467, 18.715], [6.423, 4.309, 22.635], [2.943, 6.931, 20.369], [4.728, 1.405, 16.87], [4.675, 6.79, 24.394], [2.923, 6.838, 22.44], [9.935, 6.841, 22.441], [6.384, 3.072, 18.649], [8.173, 5.424, 22.923], [1.397, 8.16, 19.994], [2.921, 4.311, 22.639], [8.174, 0.173, 22.927], [4.676, 9.232, 24.452], [8.172, 9.234, 24.453], [1.176, 9.237, 24.457], [4.593, 4.368, 18.979], [0.889, 6.639, 14.623], [2.78, 3.149, 18.77], [10.04, 3.208, 18.763], [3.305, -0.014, 16.164], [9.789, 0.484, 18.802], [9.914, 0.636, 14.202], [9.493, 6.997, 16.355], [1.274, 1.126, 10.186], [6.556, 0.442, 18.861], [5.553, 6.935, 16.176], [4.121, 9.04, 17.266], [2.952, 0.246, 18.842], [5.063, 9.918, 14.943], [2.568, 4.348, 14.874], [6.238, 2.86, 16.395], [1.411, 9.742, 16.904], [8.1, 4.807, 13.104]]}, "run_times": ["melt and quench of 2 cells with the learned potential PET-MAD, 64 runs (161 atoms): 2,244 to 7,553 s each on 4 vCPUs (AMD EPYC, Intel Xeon).", "r²SCAN relaxation, 122 runs (161 atoms): 326 to 2,683 s each on 16 vCPUs (AMD EPYC, Intel Xeon).", "HSE06 single point, 2 runs (161 atoms): 611 to 837 s each on 16 vCPUs (AMD EPYC)."]}